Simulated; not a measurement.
{"formula": "Bi2O2S", "space_group": "P-3m1", "property": "phonon spectrum", "method": {"name": "harmonic phonons by finite displacements in r²SCAN", "program": "Our DFT code for the forces and phonopy 4.13 for the interpolation, with our own scripts for the force constants and sums", "known_error": "In our tests of r²SCAN, 11 of 136 crystals with a measured structure had an imaginary mode, and in 7 crystals whose lowest mode was at 20i to 73i cm⁻¹, VASP's lay within 9 cm⁻¹ of it."}, "notes": ["The force constants are from frozen waves at 8 distinct wavevectors, on a superlattice that is at least 13 Å across.", "The LO–TO splitting is from Born charges and ε∞ found by perturbation theory in our DFT code with r²SCAN.", "The optical frequencies at Γ are without the shift of the longitudinal modes.", "The zone's boundary is listed only where a wave doubles the cell.", "A negative frequency is an imaginary one.", "Wavevectors q are in the reciprocal axes of the conventional cell.", "The vibrations are calculated without spin–orbit coupling, which can shift them with such heavy atoms.", "The remaining notes are on the crystal's structure and ground state.", "Without spin–orbit coupling, the gap in r²SCAN of a compound of Pb, Bi or Po can be far wider than the real one, as it is in PbTe and Bi₂Te₃.", "With spin–orbit coupling a gap in r²SCAN is usually too narrow, so it needn't be nearer the real one than the gap without."], "caution": "Some of these results are doubtful; see the notes after them.", "structure": {"cell": {"a": 3.964, "c": 6.794}, "sites": [["Bi", "2d", "1/3", "2/3", 0.2788], ["O", "2d", "1/3", "2/3", 0.6205], ["S", "1a", 0, 0, 0]], "relaxed_in": "r²SCAN", "starting_structure": "a calculated one from the Open Quantum Materials Database"}, "values": {"has_imaginary_modes": true, "most_imaginary_frequency_cm-1": -59, "most_imaginary_at": "q = (1/4, 1/4, 0)", "highest_frequency_cm-1": 493, "optical_frequencies_at_gamma_cm-1": [65, 65, 82, 121, 121, 158, 269, 269, 320, 320, 374, 388], "highest_longitudinal_frequency_at_gamma_cm-1": 491, "frequencies_at_zone_boundary_cm-1": {"L": [43, 48, 67, 69, 75, 112, 159, 159, 190, 207, 263, 306, 318, 382, 407], "A": [44, 44, 53, 53, 84, 122, 122, 126, 262, 262, 280, 318, 318, 381, 493], "M": [46, 50, 64, 78, 132, 135, 136, 151, 151, 192, 259, 309, 315, 366, 425]}, "dispersion_cm-1": {"(ζ, 0, 0)": {"ζ = 0": [0, 0, 0, 65, 65, 82, 121, 158, 216, 269, 320, 320, 374, 388, 400], "ζ = 1/8*": [23, 27, 50, 66, 69, 99, 126, 152, 209, 263, 301, 310, 373, 386, 403], "ζ = 1/4": [33, 44, 65, 79, 90, 108, 129, 140, 196, 230, 274, 313, 353, 387, 407], "ζ = 3/8*": [51, 51, 63, 85, 101, 119, 133, 152, 183, 185, 260, 316, 331, 375, 417], "ζ = 1/2": [46, 50, 64, 78, 132, 135, 136, 151, 151, 192, 259, 309, 315, 366, 425]}, "(ζ, ζ, 0)": {"ζ = 0": [0, 0, 0, 65, 65, 82, 121, 158, 216, 269, 320, 320, 374, 388, 400], "ζ = 1/6*": [41, 53, 63, 85, 96, 134, 134, 146, 187, 215, 277, 303, 342, 389, 405], "ζ = 1/4": [-59, 55, 55, 77, 108, 127, 131, 176, 180, 194, 274, 308, 318, 386, 407], "ζ = 1/3*": [-117, 55, 55, 90, 116, 131, 131, 189, 189, 210, 288, 288, 301, 399, 399], "ζ = 1/2": [46, 50, 64, 78, 132, 135, 136, 151, 151, 192, 259, 309, 315, 366, 425]}, "(0, 0, ζ)": {"ζ = 0": [0, 0, 0, 65, 65, 121, 121, 158, 269, 269, 276, 320, 320, 388, 491], "ζ = 1/8*": [16, 16, 26, 64, 64, 121, 121, 154, 268, 268, 276, 320, 320, 387, 491], "ζ = 1/4*": [29, 29, 52, 60, 60, 121, 121, 146, 265, 265, 278, 319, 319, 384, 492], "ζ = 3/8*": [39, 39, 55, 55, 73, 122, 122, 133, 263, 263, 279, 318, 318, 382, 492], "ζ = 1/2": [44, 44, 53, 53, 84, 122, 122, 126, 262, 262, 280, 318, 318, 381, 493]}}, "density_of_states": {"bin_width_cm-1": 25, "percent_of_modes": [0, 7, 16, 6, 7, 12, 6, 7, 2, 1, 5, 2, 10, 3, 1, 6, 5, 1, 0, 0], "percent_imaginary": 1.4}, "mean_frequency_cm-1": null, "zero_point_energy_meV_per_atom": null, "vibrational_entropy_J_per_K_mol_atoms": null, "isochoric_heat_capacity_J_per_K_mol_atoms": null}, "ground_state": {"method": "r²SCAN", "program": "our DFT code", "energy_above_hull_meV_per_atom": 40, "magnetic_order": "none"}, "notes_on_the_results": {"notes": ["There are imaginary modes at 2 of the 8 wavevectors that were calculated. The lowest calculated mode is 59i cm⁻¹ at q = (1/4, 1/4, 0). It has 63% of its kinetic energy on O, 21% on Bi and 16% on S, and moves the atoms mostly perpendicular to c. O moves furthest. So the crystal would distort at 0 K, unless zero-point motion prevents it. Heat can make such a structure stable, which harmonic phonons can't show. The interpolation between the waves goes down to 117i cm⁻¹, which may be its own error.", "The sums over the modes don't count as values, since they need every mode to be real. With every imaginary mode, which is 1.4% of all, taken as a real one of the same size, the sums over the zone give a mean frequency of 190 cm⁻¹, a zero-point energy of 35.3 meV per atom, and at 298 K an entropy of 34.3 and a heat capacity of 22.8 J/(K·mol of atoms).", "The dispersion's lines are in the reciprocal axes of the conventional cell, and run from Γ up to the wave that doubles the primitive cell. A point with * is interpolated, which is least sure for the lowest branches, and can make a real mode imaginary. At ζ = 0 the longitudinal modes have their shift for that direction. A mode with * that lies below the lowest calculated one may be the interpolation's own error. Here the interpolation may well make the lowest modes too soft.", "The remaining notes are on the crystal's structure and ground state.", "The crystal lies 40 meV per atom above another structure of this formula, one from the Materials Project in space group Pnnm."]}, "run_times": {"this_property": ["Our DFT code, r²SCAN single point, 22 runs: from 7 s (5 atoms, 288 k-points) to 26 s (10 atoms, 144 k-points) on 4 vCPUs (AMD EPYC), summing to 7.7 min.", "Our DFT code, r²SCAN single point, 19 runs (20 atoms, 72 k-points): 15 to 21 s each on 16 vCPUs (AMD EPYC), summing to 5.4 min.", "Our DFT code, r²SCAN DFPT permittivity and Born charges with their ground state (5 atoms, 196 k-points, further k-points of its own for the field's response): 23 s on 4 vCPUs (AMD EPYC).", "phonopy, phonon spectrum and thermal properties from given force constants (5 atoms): 3 s on 4 vCPUs (AMD EPYC).", "phonopy, phonon density of states from given force constants (5 atoms): 2 s on 4 vCPUs (AMD EPYC).", "phonopy, phonon dispersion from given force constants (5 atoms): 2 s on 4 vCPUs (AMD EPYC).", "Together these used 2.0 vCPU-hours."]}}